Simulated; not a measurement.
{"property": "migration barrier, by several methods", "host": "SiC", "host_structure": "4H", "defect": "interstitial Al", "charge": 1, "unpaired_electrons": 0, "definition": "The highest point of the lowest path that was found on which the guest can travel without end in at least one direction, counted from the defect's lowest form (a form is a relaxed local minimum), at a fixed charge and spin. As for diffusion in equilibrium, the path needn't pass through that form, though a guest that starts there has to get out of it first. The guest may take a host atom's site while that atom stays beside it (within 3.3 Å for the lowest form, unless the path has a lower one, and about 4.7 Å on the way, or 0.3 Å more in the larger cell). It leaves out the energy to form the defect, and any trapping at others. That path is r²SCAN's, for travel within the (0 0 1) plane. A rough first look in r²SCAN tried the charges +3 and +1. This one was taken as the lowest of those over part of the gap. It needn't be the stable one at a given Fermi level.", "in_every_method": "The structures are r²SCAN's, in fixed supercells on the host's r²SCAN lattice, and the other methods' values are at those. A method shares the doubts of those that it builds on. There is no zero-point, thermal or spin–orbit term, and the two functionals have no added dispersion term. The values are for supercells with no spin polarisation, and a state with opposite moments on two parts of the defect can be lower. A charged cell has a uniform background, and no correction, which would nearly cancel in a barrier.", "check_against_measurements": "Only the two functionals were set against measurements of anything like this defect. The search can miss a lower form or path, which no later method would mend, and a measured barrier can include trapping or be along a harder direction.", "methods": [{"method": "r²SCAN", "program": "dft", "how": "Plane-wave PAW DFT, on the host's r²SCAN lattice, with the supercell fixed and all atoms free. Forms were relaxed from many starts and joined by climbing-image elastic bands, in r²SCAN at 420 eV, in 96 sites with one mean-value k-point. The search then went on from its low forms and hops in 400 sites with one mean-value k-point. In all it took 250 relaxations and 228 bands in r²SCAN. r²SCAN's barrier is from single points on the deciding structures, at 520 eV with 2×2×2 k-points. Those runs were made earlier, and aren't among the times below.", "known_error": "It missed 10 loosely measured barriers of interstitials, most in nitrides, by 0.43 eV on average (at worst 1.15 too low).", "barrier_eV": 1.25}, {"method": "HSE06", "program": "dft", "how": "r²SCAN's value, plus the change from r²SCAN to HSE06 in self-consistent single points, in 96 sites at 520 eV with one mean-value k-point.", "known_error": "With its own structures it did about as well as r²SCAN on those.", "barrier_eV": 1.26}, {"method": "RPA+ on r²SCAN's orbitals", "program": "dft", "how": "r²SCAN's value, plus the change from r²SCAN to exact exchange with random-phase correlation and a local short-range correction, evaluated once on r²SCAN's orbitals. That is for the whole cell of 96 sites at 500 eV, without the cores' correlation, at the one k-point (½, ½, 0).", "known_error": "It wasn't checked on this sort of defect, and was no nearer than r²SCAN to other guests' measured barriers. Another k-point moved its change by up to 0.24 eV in a test with a small gap, and by 0.03 or less in four others.", "barrier_eV": 1.28, "each_run_with_its_scf": ["9.1 minutes on 32 vCPUs, with 17 GiB", "10.4 minutes on 32 vCPUs, with 17 GiB"]}, {"method": "RPA+ on HSE06's orbitals", "program": "dft", "how": "HSE06's value, plus the change from HSE06 to exact exchange with random-phase correlation and a local short-range correction, evaluated once on HSE06's orbitals. That is for the whole cell of 96 sites at 500 eV, without the cores' correlation, at the one k-point (½, ½, 0).", "known_error": "It wasn't checked on this sort of defect, and was no nearer than r²SCAN to other guests' measured barriers. Other k-points moved its change by up to 0.05 eV in five hops in Si and Ge.", "barrier_eV": 1.28, "each_run_with_its_scf": ["11.2 minutes on 32 vCPUs, with 21 GiB", "12.1 minutes on 32 vCPUs, with 21 GiB"]}, {"method": "CCSD(T) embedded in RPA+", "program": "dft", "how": "The value in RPA+ on HSE06's orbitals, plus the change when coupled cluster with singles, doubles and perturbative triples replaces it for 58 electrons on and around 1 Al, 10 Si and 7 C, in the same cell and at the same k-point. It keeps about 8 to 11 virtual natural orbitals for each occupied one, with an MP2 correction for more. The rest of the crystal stays in RPA+.", "known_error": "It wasn't checked on this sort of defect, and was no nearer than r²SCAN to other guests' measured barriers. A larger region or more virtual orbitals moved it by up to 0.03 eV in five simple closed-shell hops.", "barrier_eV": 1.29, "each_run_with_its_scf_and_rpa": ["33.4 minutes on 32 vCPUs, with 37 GiB", "32.3 minutes on 32 vCPUs, with 38 GiB"]}], "warnings_in_those_runs": {"correlation_precision": "With these settings, the correlated method runs partly below double precision."}, "structures": {"about": "r²SCAN's places in the smaller cell, in Å, of the atoms near the change, at the minimum and then at the saddle, where like atoms are paired by nearness. The saddle needn't lie beside the minimum, so the arrows needn't show a single hop, and an atom's periodic image may be nearer to the guest than the place that is shown. A star marks CCSD(T)'s region.", "unit_cell_ang": [[3.078, 0.0, 0.0], [-1.539, 2.665, 0.0], [0.0, 0.0, 10.077]], "supercell_ang": [[0.0, 0.0, 10.077], [0.0, 10.661, 0.0], [-9.233, -5.33, 0.0]], "atoms": ["Al* 0.00 0.00 0.00 → 0.07 0.84 -1.28", "Si* 1.70 -0.99 -1.31 → 0.91 -0.60 0.26", "C* -1.47 0.85 -0.84 → -1.70 0.96 -0.95", "C* 0.19 -0.11 1.88 → 0.22 -0.12 1.87", "C* 0.24 -1.96 -0.79 → 0.21 -1.96 -0.79", "C* 1.81 0.77 -0.79 → 1.87 0.80 -0.81", "C* 3.25 -1.88 -0.76 → 3.30 -1.94 -0.80", "C* 0.15 -0.09 -3.35 → 0.16 -0.04 -3.21", "Si* -1.38 0.79 -2.70 → -1.62 0.87 -2.82", "Si* 1.76 0.78 -2.79 → 1.88 0.80 -2.80", "Si* 0.20 -1.92 -2.79 → 0.19 -1.90 -2.66", "Si* 3.26 -1.89 -2.78 → 3.29 -1.92 -2.68", "Si* 1.73 -2.97 -0.05 → 1.78 -2.82 -0.13", "Si* 3.43 -0.01 -0.05 → 3.30 -0.20 -0.09", "Si* 1.73 -1.00 2.39 → 1.80 -1.03 2.42", "C* 0.19 3.41 -0.79 → 0.18 3.35 -0.81", "Si* -1.38 2.56 -0.17 → -1.46 2.62 -0.15", "Si* 1.74 2.56 -0.14 → 1.79 2.59 -0.12", "C 3.34 -0.09 -3.37 → 3.33 -0.14 -3.33", "C 1.74 -2.85 -3.37 → 1.73 -2.78 -3.30", "C 1.74 -2.80 1.77 → 1.75 -2.83 1.78", "Si -2.91 -0.09 -0.17 → -2.94 -0.13 -0.17", "C 3.29 -0.11 1.77 → 3.34 -0.12 1.79", "Si -1.35 -1.01 2.40 → -1.34 -1.01 2.37", "Si 0.19 1.67 2.40 → 0.20 1.67 2.36", "Si 0.19 3.43 -2.69 → 0.19 3.45 -2.72", "C -1.35 2.56 -3.31 → -1.38 2.61 -3.37", "Si -1.35 -2.79 -0.14 → -1.34 -2.78 -0.15", "C 1.74 2.57 -3.32 → 1.75 2.57 -3.34"]}, "run_times": ["r²SCAN single point, in the DFT code, 2 runs (97 atoms): 7 to 10 s each on 16 vCPUs (AMD EPYC).", "HSE06 single point, in the DFT code, 2 runs (97 atoms): 28 to 32 s each on 16 vCPUs (AMD EPYC).", "RPA+ single point on r²SCAN's orbitals, in the DFT code, 2 runs (97 atoms): 548 to 623 s each on 32 vCPUs (AMD EPYC).", "RPA+ single point on HSE06's orbitals, in the DFT code, 2 runs (97 atoms): 675 to 726 s each on 32 vCPUs (AMD EPYC).", "CCSD(T) within RPA+ single point on HSE06's orbitals, in the DFT code, 2 runs (97 atoms): 1,941 to 2,005 s each on 32 vCPUs (AMD EPYC)."]}